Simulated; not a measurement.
{"formula": "RbNa2CuO2", "space_group": "I4mm", "property": "refractive index and optical absorption", "method": {"name": "r²SCAN by independent particles, moved to HSE06's gap, without excitons, local fields, phonons or spin–orbit coupling", "program": "dft", "known_error": "In our tests on 54 crystals with direct gaps over 1.2 eV, it missed the refractive index measured below the gap by 3% on average, while Abbe numbers were about a quarter too high, and absorption near the edge was often only half the measured."}, "notes": ["The onsets share the error of HSE06's gap. In our tests on 80 compounds of Cu or Ag, HSE06 missed the measured gap by 0.35 eV on average, and was usually too narrow.", "The remaining notes are on the crystal's structure and ground state.", "r²SCAN puts Cu's and Ag's filled d levels too high, so such a compound's gap is typically 0.8 to 1.5 eV too narrow, and can close."], "values": {"refractive_index_at_long_wavelengths": 1.76, "electronic_permittivity": 3.09, "refractive_index_at_589_nm": 1.81, "refractive_index_at_589_nm_by_polarisation": {"across c": 1.79, "along c": 1.83}, "birefringence_at_long_wavelengths": 0.04, "birefringence_at_589_nm": 0.042, "abbe_number": 22, "onset_of_direct_absorption_at_1_per_μm_eV": 4.18, "onset_above_band_gap_eV": 0.9, "onset_of_direct_absorption_at_10_per_μm_eV": 5.25, "direct_absorption_at_589_nm_per_μm": 0, "efficiency_of_an_ideal_solar_cell_0.5_μm_thick_by_direct_absorption_percent": 0.1}, "structure": {"cell": {"a": 4.454, "c": 10.416}, "sites": [["Rb", "2a", 0, 0, 0], ["Na", "4b", 0, 0.5, 0.2183], ["Cu", "2a", 0, 0, 0.4489], ["O", "2a", 0, 0, 0.2776], ["O", "2a", 0, 0, 0.6213]], "relaxed_in": "r²SCAN", "starting_structure": "a calculated one, made by putting other elements into a structure from the Materials Project or the Crystallography Open Database and relaxing it with the learned potential PET-OMat"}, "ground_state": {"method": "r²SCAN", "program": "dft", "energy_above_hull_meV_per_atom": 0, "magnetic_order": "none"}, "notes_on_the_results": {"notes": ["Every transition is moved up by 1.35 eV, which makes the least direct gap 3.75 eV, as in HSE06. The band gap in HSE06 is 3.28 eV, and without phonons nothing is absorbed between the two.", "The transition across r²SCAN's least direct gap, at Γ, is forbidden or nearly so: its Kane energy 2|p|²/m is under 0.01 eV. The first transition at that point whose mean Kane energy is 1 eV or more lies 1.46 eV higher.", "Direct absorption that is under 1 per μm, but can still matter in a thick piece, begins at the least direct gap of 3.75 eV.", "Some polarisation reaches 1 per μm at 4.05 eV, and at 4.33 eV all of them do, a spread of 0.28 eV. By axis, it is first reached at 4.05 eV across c and 4.33 eV along c.", "Up to 11 eV, the mean ε₂, smoothed by 0.1 eV, has 5 peaks, of which the lowest in energy and the most prominent are 0.85 at 4.6 eV, 4.2 at 5.7 eV, 3.4 at 7.7 eV and 3.3 at 8.5 eV."]}, "run_times": {"this_property": ["HSE06 single point with band energies (6 atoms, 75 k-points, bands at 4 k-points): 7 s on 16 vCPUs (AMD EPYC).", "r²SCAN single point with independent-particle optics (6 atoms, 147 k-points, 51 bands, k·p interpolation between the k-points): 22 s on 4 vCPUs (Intel Xeon).", "r²SCAN single point with independent-particle optics (6 atoms, 147 k-points, 1 k-point for the optics, 10 empty bands): 11 s on 4 vCPUs (Intel Xeon).", "Together these used 4.1 vCPU-minutes."]}}